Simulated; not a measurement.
{"formula": "BiTeI", "space_group": "P3m1", "property": "the gap and the moments in a hybrid functional", "method": {"name": "a hybrid functional, starting from the crystal as relaxed in r²SCAN+rVV10", "program": "dft", "settings": {"hybrid": "PBE0"}, "run_in": "PBE0", "as_run": ["The DFT code calculated the crystal as relaxed in r²SCAN+rVV10, with no atom moved, in PBE0, which has 25% exact exchange at every range, with the rest of exchange and correlation from PBE."], "in_general": "Bands and any moments are made self-consistent in the hybrid from the ground state's magnetic order, with atoms held and without spin–orbit coupling. The less a crystal screens, the more exact exchange it needs. In our tests against 125 nonmagnetic solids' measured gaps, HSE06 was mostly nearer where PBE0 gave under 5 eV, which averaged 0.5 too wide. PBE0 was nearer above. Beyond 6.5 eV both fell short. The DFT code gives the levels and the moments, and our own scripts find the band edges among them.", "caveats": ["Spin–orbit coupling, which is left out, may narrow this gap. In our tests on 266 insulators with bismuth, pooled over methods from PBE and r²SCAN to hybrids and G₀W₀, it took 0.45 eV off the gap in the median, and up to 1.7.", "It is sometimes given in P3, a subgroup of this structure's P3m1."]}, "notes": ["The DFT code calculated the crystal as relaxed in r²SCAN+rVV10, with no atom moved, in PBE0, which has 25% exact exchange at every range, with the rest of exchange and correlation from PBE."], "values": {"band_gap_by_PBE0_in_eV": 2.26}, "structure": {"cell": {"a": 4.357, "c": 7.012}, "sites": [["Bi", "1a", 0, 0, 0], ["Te", "1b", "1/3", "2/3", 0.2426], ["I", "1c", "2/3", "1/3", 0.7005]], "relaxed_in": "r²SCAN+rVV10", "starting_structure": "a calculated one from the Materials Project"}, "notes_on_the_results": {"notes": ["Band gap (PBE0): 2.26 eV, indirect, from a point near k = (0.04, 0.02, 0.49) to A. At their nearest, the two edges' k-points lie 0.09 Å⁻¹ apart. The least direct gap is 2.29 eV, at A. Spin–orbit coupling, which is left out, may narrow this gap. In our tests on 266 insulators with bismuth, pooled over methods from PBE and r²SCAN to hybrids and G₀W₀, it took 0.45 eV off the gap in the median, and up to 1.7. r²SCAN+rVV10's own gap is 1.47 eV, and its least direct gap is 1.50 eV. Here k is in the reciprocal axes of the conventional cell."]}, "run_times": {"this_calculation": ["PBE0 single point with band energies (3 atoms, 144 k-points, bands at 1 k-point): 95 s on 16 vCPUs (Intel Xeon)."]}}